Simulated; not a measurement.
{"formula": "Ba2MgPt3Ga4", "space_group": "P-4m2", "property": "plasma frequency and Fermi velocity", "method": {"name": "r²SCAN", "program": "The DFT code and BoltzTraP2 26.3.1", "known_error": "In our tests on 28 metals, its plasma frequencies missed the measured ones by 13% in the median and were mostly too high, most of all in the magnets Fe and FeSn, at 1.7 and 2.6 times the measured."}, "notes": ["BoltzTraP2 interpolated the bands from 616 irreducible k-points. The sums over the Fermi surface are at 300 K, without spin–orbit coupling. The plasma frequency is Drude's, unscreened. All electrons are taken to have one mean free path λ, which isn't calculated. Correlations that make electrons heavier are left out."], "values": {"plasma_frequency_eV": 3.89, "rms_fermi_velocity_1e5_m_per_s": 4.52, "resistivity_times_mean_free_path_1e-16_ohm_m2": 15.3, "lowest_plasma_frequency_eV": 2.91, "highest_plasma_frequency_eV": 4.3, "resistivity_times_mean_free_path_along_best_axis_1e-16_ohm_m2": 12.5, "resistivity_times_mean_free_path_along_worst_axis_1e-16_ohm_m2": 28.7}, "structure": {"cell": {"a": 4.494, "c": 10.792}, "sites": [["Ba", "2g", 0, 0.5, 0.2567], ["Mg", "1a", 0, 0, 0], ["Pt", "1b", 0.5, 0.5, 0], ["Pt", "2g", 0, 0.5, 0.6191], ["Ga", "1c", 0.5, 0.5, 0.5], ["Ga", "1d", 0, 0, 0.5], ["Ga", "2g", 0, 0.5, 0.8645]], "relaxed_in": "r²SCAN", "starting_structure": "a calculated one from the Alexandria database"}, "ground_state": {"method": "r²SCAN", "program": "dft", "energy_above_hull_meV_per_atom": 105, "magnetic_order": "none"}, "notes_on_the_results": {"notes": ["The plasma frequency is 4.30 eV in the ab plane and 2.91 along c, with a root mean square of 3.89. On their own k-mesh, these sums have 0.62 states per eV and atom at the Fermi level.", "The resistivity times λ is 12.5 × 10⁻¹⁶ Ω m² in the ab plane and 28.7 along c, with a harmonic mean of 15.3."]}, "run_times": {"this_property": ["r²SCAN single point with band energies (10 atoms, 196 k-points, bands at 50 k-points): 59 s on 4 vCPUs (Intel Xeon).", "r²SCAN single point with band energies, 6 runs (10 atoms, 196 k-points): from 22 s (bands at 105 k-points) to 56 s (bands at 320 k-points) on 16 vCPUs (Intel Xeon), summing to 4.2 min.", "BoltzTraP2, band interpolation and Boltzmann transport, 4 runs (10 atoms, 10 bands): from 5 s (50 irreducible k-points) to 10 s (616 irreducible k-points) on 4 vCPUs (AMD EPYC), summing to 27 s.", "Together these used 73 vCPU-minutes."]}}